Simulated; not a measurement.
{"what": "Modifying a surface, as before an etch: added H, on bare NiAl(110)", "coverage": "24 H atoms in the cell, which is 26.0 per nm², or 3 for each (1×1) cell of the unreconstructed face", "series": "The coverage changes, through 1, 4, 8, 12, 16 and 24 in the cell.", "method": "Plane-wave PAW DFT in our DFT code, with a smooth cutoff centred on 570 eV, a Γ-centred 3×3 mesh, a dipole correction, and Gaussian smearing of 0.2 eV, extrapolated to zero. Slabs and gases were relaxed in r²SCAN+rVV10. RPBE and rev-vdW-DF2 are single points on the r²SCAN+rVV10 structures and lattice, and of those only rev-vdW-DF2 has dispersion. The cell keeps the untreated lattice, so a modified layer can be strained. Energies have no zero-point, thermal or spin–orbit terms, and none is a barrier. Each slab's energy had a search for lower electronic states, spin-polarised ones included. Each gas is the lowest of a few shapes, in each functional's own lowest spin, which needn't be the measured ground state.", "starting_surface": "Al₃₂Ni₃₂, over 92.4 Å². The slab was cut from the bulk crystal, with 4 atomic layers. The lowest 2 are held at the bulk's places.", "search": "Basin hopping with short anneals, on the learned potentials PET-MAD-XS and PET-MAD-S (1.6), which have no spin, tried 19,748 structures, with the added atoms on the surface, in its bonds and beneath it. From the lowest, 200 more were tried on another learned potential. In at least one round the lowest there didn't count, as part of its layer had come off or stood too high. The lowest structures with other added elements were also tried here, first on a learned potential. The surface's own atoms could move, but none was added or lost. A structure didn't count if a molecule had come off (but for a hydride that hydrogen bonds hold), if two like added atoms had bonded, if one lay among the held atoms, or if it stood over 6 Å above the starting top. DFT calculated 20 of them and relaxed 15, with PET-MAD-S choosing the optimiser's steps. DFT ranked them without spin, apart from the few that had a search for lower states, and then tried 16 of the others again with spin. The lowest in this cell needn't be the real surface's form, nor one that it can reach.", "known_errors": "This kind's check against measurements passed for structures, and missed for energies and levels. In r²SCAN+rVV10, 25 bond lengths of adatoms on metals, Si and Ge were off by a mean 1.3% (0.03 Å), and the commonest site was right in all 30 layers, though for I on Ni(100) the lowest structure was a rebuilt one, and not the measured overlayer. It overbound H, O, Cl and I on metals by a mean 12% of the bond to the free atom (0.41 eV in 14 cases, against a mark of 8%), and by 28% in the four with a halogen. On those 14, rev-vdW-DF2 erred by 12% and RPBE by 5%. They take the lowest calculated coverage, which can be below the measured one. In r²SCAN+rVV10, eight changes of a work function, ionisation energy or electron affinity were off by a mean 38% (0.51 eV, against a mark of 25%), and 11 of 12 measured signs were right. The largest error was 87% (2.6 eV), for O on diamond, where the search found a rebuilt layer that the real surface needn't have. Against nine measured enthalpies of reactions among main-group gases, the bare electronic energies were off by a mean 2% (0.16 eV) in r²SCAN+rVV10, 8% in RPBE, 5% in rev-vdW-DF2 and 2% in HSE06. Against four of tungsten's fluorides, which also lack spin–orbit coupling, r²SCAN+rVV10 overbound by a mean 7% (0.9 eV). Removal energies haven't been checked against measurements, and aren't etch rates. They can jump by several eV between coverages, with how well the hole heals. Of about 1,600 whose remaining atoms another calculation also reached, a fifth were over 10% lower with the rest in its lowest known form. RPBE's removal energies can be far below the others'. In one test each on Si, TiN and HfO₂, relaxing the slabs in RPBE at its own volume raised them by 1, 5 and 19% (up to 0.65 eV), which closed under a fifth of that difference. A second search, twice as hard and from another seed, ended over 0.05 eV a cell above or below the first in 3 of 78 plain overlayers, and in 33 of 76 rebuilt layers. Those 33 differed by a median 3% of the mean reaction energy (0.04 eV), and four by over 10%. On the same structures and one k-point, VASP differed from our DFT code by a mean 0.7% in both 173 reaction energies (0.01 eV) and 100 removal energies (0.03 eV). Lower structures can still have been missed. A rebuilt layer's shift of levels depends on the structure that its search ended in, which all the methods share. In 76 such layers a second search moved it by a mean 22% (0.24 eV) in r²SCAN+rVV10, and by up to 2 eV, with a change of sign. It moved 78 plain overlayers' shifts by a mean 4%, and seven of those by 0.05 to 0.5 eV.", "lowest_structure_in_r²SCAN+rVV10": "Back bonds broken in the cell: 12. Added atoms that lie beneath a neighbour: 6. Atoms other than H, N, O, S and halogens that lie over 1.2 Å from the starting places that they best match: 2 Al (up to 2.4 Å; 2 lifted by over 1.5 Å, and at most 1.9) and 2 Ni (up to 2.4 Å). New bonds among the surface's own atoms: 4 Ni–Ni.", "reaction_energies_eV (negative is downhill)": [{"reaction": "1/2 H₂(g) → H(surface)", "mean_from_the_starting_surface": {"r²SCAN+rVV10": -0.04, "RPBE": 0.17, "rev-vdW-DF2": 0.04}, "methods_on_its_sign": "they disagree", "mean_from_16_to_24_in_the_cell": {"r²SCAN+rVV10": 0.32, "RPBE": 0.51, "rev-vdW-DF2": 0.35}}, {"reaction": "H(g) → H(surface)", "mean_from_the_starting_surface": {"r²SCAN+rVV10": -2.38, "RPBE": -2.12, "rev-vdW-DF2": -2.39}, "methods_on_its_sign": "they agree"}], "taking_off_an_atom": {"about": "The energy to take one atom of the surface into the gas, alone or with ligands from within 5 Å. PET-MAD-S ranked up to 12 unlike atoms that have enough within that reach, mostly with only their own and the nearest others, and DFT relaxed what the easiest of those left behind. That had no further search, so each value is an upper bound on its reaction's energy in this cell. A lone atom was taken from a modified site. Bonds and moves are net changes, since a like atom can drop into the hole. Only these products were tried.", "from_this_surface": [{"leaves_as": "Ni(g)", "its_unpaired_electrons_in_r²SCAN+rVV10": 2, "energy_eV": {"r²SCAN+rVV10": 5.57, "RPBE": 4.71, "rev-vdW-DF2": 5.49}, "methods_on_the_sign": "they agree", "bonds_cut": {"Al–Ni": 6, "Ni–H": 3, "Ni–Ni": 1}, "net_bonds_gained_by_the_rest": {"Al–H": 2}, "atoms_tried": 4, "largest_move_of_the_rest_Å": 0.84}, {"leaves_as": "AlH₃(g)", "its_unpaired_electrons_in_r²SCAN+rVV10": 0, "energy_eV": {"r²SCAN+rVV10": 1.68, "RPBE": 0.66, "rev-vdW-DF2": 1.29}, "methods_on_the_sign": "they agree", "bonds_cut": {"Ni–H": 1, "Al–Ni": 2, "Al–Al": 1, "Al–H": 2}, "net_bonds_gained_by_the_rest": {"Al–H": 1, "Ni–H": -1}, "its_ligands": "It had 3 of its 3 ligands already.", "atoms_tried": 6, "largest_move_of_the_rest_Å": 1.32}], "from_the_starting_surface": [{"leaves_as": "Ni(g)", "its_unpaired_electrons_in_r²SCAN+rVV10": 2, "energy_eV": {"r²SCAN+rVV10": 5.87, "RPBE": 5.21, "rev-vdW-DF2": 5.91}, "methods_on_the_sign": "they agree", "bonds_cut": {"Al–Ni": 6}, "atoms_tried": 1, "largest_move_of_the_rest_Å": 0.11}]}, "the_modified_layer": {"about": "All in r²SCAN+rVV10, as means over each group. For the surface's own atoms, two numbers are the values before and after the modification. Bonds are judged by distance. A back bond joins two of the starting surface's atoms, other than H and terminal groups, and counts as broken once it's 25% longer or another atom has gone into it. ICOHP (more negative for a stronger covalent bond, and not a bond energy) and the bond order ICOBI come from our DFT code's own, still provisional projection, and compare only between bonds of the same elements. Bader's charges are left out where their basins are in doubt. Löwdin's depend on the projection, and show only trends.", "added_atoms": [{"atoms": "8 H, bonded to 1 Al and 1 Ni", "height_over_those_Å": 0.92, "Bader_charge_e": -0.53, "Löwdin_charge_e": -0.16, "H–Al": {"length_Å": 1.784, "range_Å": [1.71, 1.88], "ICOHP_eV": -3.24, "ICOBI": 0.42}, "H–Ni": {"length_Å": 1.559, "range_Å": [1.52, 1.62], "ICOHP_eV": -1.68, "ICOBI": 0.23}}, {"atoms": "4 H, bonded to 1 Al and 2 Ni", "height_over_those_Å": 0.88, "Bader_charge_e": -0.39, "Löwdin_charge_e": -0.13, "H–Ni": {"length_Å": 1.628, "range_Å": [1.59, 1.7], "ICOHP_eV": -1.43, "ICOBI": 0.19}, "H–Al": {"length_Å": 1.902, "ICOHP_eV": -2.61, "ICOBI": 0.32}}, {"atoms": "2 H, bonded to 2 Ni, with at least one of those over 0.6 Å above it", "height_over_those_Å": 0.27, "Bader_charge_e": -0.43, "Löwdin_charge_e": -0.15, "H–Ni": {"length_Å": 1.659, "range_Å": [1.6, 1.72], "ICOHP_eV": -1.37, "ICOBI": 0.17}}, {"atoms": "2 H, bonded to 1 Al and 2 Ni, with at least one of those over 0.6 Å above it", "height_over_those_Å": -0.11, "Bader_charge_e": -0.46, "Löwdin_charge_e": -0.13, "H–Ni": {"length_Å": 1.608, "range_Å": [1.57, 1.65], "ICOHP_eV": -1.44, "ICOBI": 0.18}, "H–Al": {"length_Å": 1.954, "ICOHP_eV": -1.98, "ICOBI": 0.22}}, {"atoms": "2 H, bonded to 1 Al and 1 Ni, with at least one of those over 0.6 Å above it", "height_over_those_Å": 0.37, "Bader_charge_e": -0.51, "Löwdin_charge_e": -0.16, "H–Ni": {"length_Å": 1.547, "ICOHP_eV": -1.7, "ICOBI": 0.2}, "H–Al": {"length_Å": 1.875, "ICOHP_eV": -2.57, "ICOBI": 0.34}}, {"atoms": "2 H, bonded to 2 Al", "height_over_those_Å": 0.71, "Bader_charge_e": -0.84, "Löwdin_charge_e": -0.16, "H–Al": {"length_Å": 1.729, "ICOHP_eV": -3.06, "ICOBI": 0.39}}, {"atoms": "2 H, bonded to 1 Al", "height_over_those_Å": 1.51, "Bader_charge_e": -0.71, "Löwdin_charge_e": -0.15, "H–Al": {"length_Å": 1.573, "ICOHP_eV": -5.63, "ICOBI": 0.9}}, {"atoms": "2 H, bonded to 2 Ni", "height_over_those_Å": 0.46, "Bader_charge_e": -0.32, "Löwdin_charge_e": -0.16, "H–Ni": {"length_Å": 1.632, "ICOHP_eV": -1.46, "ICOBI": 0.19}}], "lowest_and_highest_added_atom_over_the_starting_top_Å": [-0.87, 3.41], "mean_distance_to_the_nearest_like_added_atom_Å": {"H": 2.06}, "the_surface's_atoms": [{"atoms": "4 Al, bonded to 2 H of the added atoms", "rise_Å": -0.01, "Bader_charge_e": [1.51, 2.12], "change_of_Löwdin_charge_e": 0.26, "back_bonds_an_atom": {"before": 6.0, "kept": 5.5, "broken": 0.5, "new": {"Al": 0.5}}, "kept_back_bonds": {"to": "Ni", "length_Å": [2.51, 2.466], "ICOHP_eV": [-1.4, -1.29], "ICOBI": [0.238, 0.201]}}, {"atoms": "2 Al, bonded to 3 H of the added atoms", "rise_Å": -0.12, "Bader_charge_e": [1.51, 2.22], "change_of_Löwdin_charge_e": 0.26, "back_bonds_an_atom": {"before": 6.0, "kept": 6.0}, "kept_back_bonds": {"to": "Ni", "length_Å": [2.508, 2.484], "ICOHP_eV": [-1.42, -1.16], "ICOBI": [0.242, 0.182]}}, {"atoms": "2 lifted Al, bonded to 4 H of the added atoms", "rise_Å": 1.89, "Bader_charge_e": [1.51, 2.31], "change_of_Löwdin_charge_e": 0.78, "back_bonds_an_atom": {"before": 6.0, "kept": 2.0, "broken": 4.0, "new": {"Al": 1.0}}, "kept_back_bonds": {"to": "Ni", "length_Å": [2.482, 2.414], "ICOHP_eV": [-1.63, -1.12], "ICOBI": [0.281, 0.215]}}, {"atoms": "4 Ni, bonded to 1 H of the added atoms", "rise_Å": 0.03, "Bader_charge_e": [-1.76, -1.62], "change_of_Löwdin_charge_e": 0.02, "back_bonds_an_atom": {"before": 8.0, "kept": 7.0, "broken": 1.0, "new": {"Ni": 1.0}}, "kept_back_bonds": {"to": "Al", "length_Å": [2.48, 2.477], "ICOHP_eV": [-1.26, -1.28], "ICOBI": [0.177, 0.183]}}, {"atoms": "2 Ni, bonded to 2 H of the added atoms", "rise_Å": 0.03, "Bader_charge_e": [-1.81, -1.72], "change_of_Löwdin_charge_e": 0.01, "back_bonds_an_atom": {"before": 6.0, "kept": 6.0, "new": {"Ni": 1.0}}, "kept_back_bonds": {"to": "Al", "length_Å": [2.448, 2.432], "ICOHP_eV": [-1.56, -1.43], "ICOBI": [0.263, 0.233]}}, {"atoms": "4 Ni, bonded to 3 H of the added atoms", "rise_Å": 0.19, "Bader_charge_e": [-1.81, -0.89], "change_of_Löwdin_charge_e": 0.09, "back_bonds_an_atom": {"before": 6.0, "kept": 5.5, "broken": 0.5, "new": {"Ni": 1.5}}, "kept_back_bonds": {"to": "Al", "length_Å": [2.445, 2.484], "ICOHP_eV": [-1.55, -1.22], "ICOBI": [0.262, 0.19]}}, {"atoms": "2 Ni, bonded to 5 H of the added atoms", "rise_Å": 0.21, "Bader_charge_e": [-1.8, 0.14], "change_of_Löwdin_charge_e": 0.11, "back_bonds_an_atom": {"before": 6.0, "kept": 3.0, "broken": 3.0, "new": {"Ni": 4.0}}, "kept_back_bonds": {"to": "Al", "length_Å": [2.448, 2.66], "ICOHP_eV": [-1.56, -0.77], "ICOBI": [0.263, 0.139]}}], "broken_back_bonds_in_the_cell": 12}, "levels_eV": {"work_function_before_and_after": {"r²SCAN+rVV10": [4.87, 4.62], "RPBE": [4.62, 4.46], "rev-vdW-DF2": [4.89, 4.71]}, "its_change": {"r²SCAN+rVV10": -0.25, "RPBE": -0.16, "rev-vdW-DF2": -0.17}}, "other_structures": {"others_that_r²SCAN+rVV10_relaxed_to_within_0.01_to_0.2_eV_a_cell": 5, "some_with_other_sites_or_bonds (which needn't be the next lowest)": [{"r²SCAN+rVV10_energy_above_this_one_eV_a_cell": 0.2, "added_atoms": "8 H bonded to 1 Al and 2 Ni; 4 H bonded to 1 Al; 4 H bonded to 1 Al and 1 Ni; 4 H bonded to 1 Al and 2 Ni, with at least one of those over 0.6 Å above it; 2 H bonded to 2 Al and 1 Ni; 2 H bonded to 2 Al, with at least one of those over 0.6 Å above it. Broken bonds of the surface's own: 14. New ones: 6."}, {"r²SCAN+rVV10_energy_above_this_one_eV_a_cell": 2.34, "added_atoms": "16 H bonded to 1 Al and 1 Ni; 4 H bonded to 1 Al; 4 H bonded to 2 Ni. Broken bonds of the surface's own: 0."}]}, "structure": {"about": "Relaxed in r²SCAN+rVV10, in Cartesian Å, and without its 32 deepest atoms.", "cell": [[11.43, 0.0, 0.0], [-5.715, 8.082, 0.0], [0.0, 0.0, 26.0]], "added": ["H 6.23 3.25 11.54", "H -2.29 7.26 11.53", "H -3.83 5.79 9.81", "H 4.76 1.73 9.81", "H 7.11 1.60 9.61", "H -1.54 5.55 9.57", "H 5.33 4.48 9.37", "H 2.47 0.42 9.37", "H 3.12 2.93 9.32", "H 5.96 6.97 9.31", "H 0.05 0.98 9.20", "H 2.90 5.03 9.20", "H -1.07 3.19 9.05", "H 1.21 3.38 9.04", "H 4.06 7.43 9.04", "H 1.77 7.24 9.04", "H -0.07 5.15 8.91", "H 8.48 1.10 8.91", "H -1.30 7.65 8.54", "H 7.27 3.65 8.51", "H 6.12 1.13 7.42", "H -2.46 5.16 7.40", "H 8.48 2.88 7.27", "H -0.10 6.91 7.26"], "others": ["Al 6.03 2.87 10.03", "Al -2.53 6.89 10.02", "Ni 2.62 3.85 8.22", "Ni 5.46 7.90 8.22", "Al 4.24 2.05 8.17", "Al 7.09 6.10 8.17", "Ni 7.39 2.04 8.16", "Ni -1.19 6.05 8.15", "Al 1.34 1.74 8.08", "Al 4.20 5.79 8.08", "Ni 0.04 3.81 8.05", "Ni 2.88 7.85 8.04", "Al 9.98 1.88 8.02", "Al 1.41 5.92 8.02", "Ni -2.75 8.07 7.97", "Ni 5.81 4.04 7.97", "Ni 5.66 1.97 6.14", "Ni -2.92 6.02 6.14", "Ni 2.85 1.93 6.13", "Ni 5.71 5.97 6.12", "Al -1.38 4.09 6.05", "Al 7.19 0.04 6.05", "Al -4.34 8.03 6.05", "Al 4.23 3.98 6.05", "Al 1.44 3.98 6.03", "Al 4.30 8.02 6.03", "Ni -0.02 2.01 6.01", "Ni 2.83 6.05 6.01", "Al 7.13 3.99 6.00", "Al -1.44 8.03 6.00", "Ni 8.63 2.05 5.94", "Ni 0.06 6.09 5.94"]}, "run_times": ["r²SCAN+rVV10 relaxation of the starting surface in our DFT code, with other functionals' single points (64 atoms): 1,199 s on 16 vCPUs (AMD EPYC).", "r²SCAN+rVV10 relaxations of a gas in our DFT code, with other functionals' single points, 4 runs (1 to 4 atoms): 29 to 468 s each on 8 vCPUs (AMD EPYC).", "relaxations with the treatment undone, on the learned potential PET-MAD-S (1.6): 16 s on 32 vCPUs (Intel Xeon).", "r²SCAN+rVV10 relaxations of the surfaces that products leave behind, in our DFT code, with other functionals' single points, 2 runs (63 to 87 atoms): 813 to 940 s each on 32 vCPUs (AMD EPYC, Intel Xeon).", "basin hopping on the learned potentials PET-MAD-XS and PET-MAD-S (1.6), 2 runs (88 atoms): 1,372 to 1,588 s each on 16 vCPUs (AMD EPYC, Intel Xeon).", "random changes to structures, with no calculation: 6 s on 4 vCPUs (Intel Xeon).", "relaxations with a learned potential, and not DFT, 2 runs (88 atoms): 2 to 33 s each on one shared H100.", "r²SCAN+rVV10 relaxations of a coverage's candidates in our DFT code, with other functionals' single points, 2 runs (88 atoms): 1,732 to 1,881 s each on 32 vCPUs (AMD EPYC)."]}